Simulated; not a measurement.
{"material": "amorphous Si₅₇Al₄₃ oxynitride with 40% N", "family": "silicate glasses and oxynitrides", "design": {"base": "Al", "second": "Si", "second_percent": 57, "third": null, "third_percent": 0, "fourth": null, "fourth_percent": 0, "nitrogen": 40}, "nominal_atomic_percent": {"Al": 17.29, "N": 23.92, "O": 35.88, "Si": 22.91}, "method": "One cell of this glass, which learned potentials quenched from the melt and DFT then relaxed. One cell's values scatter about the glass's. Springs kept the hot anions from pairing. So fast a quench leaves more disorder than a real glass has, and the composition may really crystallise or unmix. VASP then calculated the cells in r²SCAN+rVV10 at one k-point, without spin. A cell counts as relaxed if no force is over 0.15 eV/Å. A learned potential proposes how the ions follow a strain or a field, and directions in which it slides are pinned. That can leave one cell's modulus a fifth too high. The moduli are Voigt's averages, an upper bound. Neighbours are counted within 1.32 times the cation's usual distance to its three nearest anions, and their means are over the cations. The mean bond length averages each kind of bond's median. The formation energy is from the elements' crystals and molecules, whose runs had their own cutoff and k-meshes, with no correction. The electrons' responses are plain r²SCAN's. The spectrum is of independent electrons on a finer mesh, with the empty bands raised by HSE06's shift. Tauc's line is fitted where α is 30,000 to 200,000 per cm, and no gap is given where it ends well below the cells' lowest transitions. The index is at 633 nm, from ε∞ in a finite field, with that spectrum's dispersion.", "check_against_measurements": {"summary": "Against measurements on dense films and bulk glasses of oxides and oxynitrides, this method's mean error, and its root-mean-square error in a change, were: density 1% low and 5% (45 cases); Young's modulus 18% low and 21% (29 cases); index 1% high and 3% (34 cases); dielectric constant κ 3% low and 37% (76 cases); Tauc gap 13% low and 23% (31 cases, and 1 with no value). Over amorphous materials of all sorts, they were 1% high and 2% for 50 bond lengths, and 1% high and 13% for 53 coordination numbers. No formation energy or thermal conductivity was compared.", "properties": {"density": {"bar": "met", "least_change_taken_as_resolved": "12%"}, "Young's modulus": {"bar": "missed, with an error in a change of 21% (23% among films), against a bar of 11% and 64% for predicting no change", "least_change_taken_as_resolved": "26%"}, "refractive index": {"bar": "missed, with an error in a change of 4.1% among films, against a bar of 3.5% and 19% for predicting no change", "least_change_taken_as_resolved": "7%"}, "dielectric constant κ": {"bar": "missed, with an error in a change of 37% (45% among films), against a bar of 15% and 90% for predicting no change", "least_change_taken_as_resolved": "45%"}, "Tauc gap": {"bar": "missed, with an error in a change of 23%, against a bar of 9% and 39% for predicting no change", "least_change_taken_as_resolved": "26%"}, "mean bond length": {"bar": "missed, with an error in a change of 2.7% among films, against a bar of 2% and 22% for predicting no change", "least_change_taken_as_resolved": "4%"}, "mean coordination number": {"bar": "missed, with an error in a change of 13% (15% among films), against a bar of 10% and 69% for predicting no change", "least_change_taken_as_resolved": "17%"}}}, "atoms_in_the_cell": {"Al": 17, "N": 23, "O": 35, "Si": 22}, "density_g_per_cm3": 2.985, "youngs_modulus_gpa": 165.754, "mean_coordination": 4.231, "mean_bond_length_angstrom": 1.767, "formation_energy_ev_per_atom": -2.244, "static_dielectric_constant": 8.767, "refractive_index": 1.791, "tauc_gap_ev": 5.373, "bulk_modulus_gpa": 105.975, "shear_modulus_gpa": 66.873, "electronic_dielectric_constant": 3.144, "hse06_gap_between_levels_at_gamma_ev": 4.485, "failures": [], "structure_from_the_learned_potential": {"cubic_cell_side_angstrom": 10.302, "positions_angstrom": {"Al": [[6.437, 0.804, 2.845], [9.309, 7.914, 6.18], [8.837, 4.652, 0.89], [0.594, 3.337, 5.779], [8.106, 0.249, 7.718], [8.838, 2.216, 2.418], [0.682, 4.252, 9.003], [1.902, 1.047, 7.192], [0.084, 0.1, 5.363], [8.382, 5.062, 6.177], [3.514, 2.968, 8.88], [0.744, 9.434, 9.752], [7.161, 4.161, 3.395], [2.03, 8.74, 7.113], [10.113, 5.347, 3.507], [4.802, 9.069, 2.518], [5.868, 4.348, 0.315]], "N": [[5.855, 2.647, 0.956], [8.216, 6.681, 7.457], [9.822, 5.924, 5.283], [3.644, 1.696, 4.617], [6.259, 9.481, 3.583], [9.764, 9.503, 2.089], [1.666, 3.803, 4.15], [8.576, 2.885, 0.376], [7.067, 1.625, 8.779], [4.29, 4.449, 5.195], [7.372, 5.586, 10.278], [2.32, 6.851, 0.424], [1.68, 0.846, 3.35], [0.235, 6.787, 2.449], [1.971, 9.991, 5.803], [8.896, 4.228, 2.702], [9.423, 0.193, 9.747], [7.197, 2.33, 3.686], [7.628, 0.724, 1.391], [3.084, 2.444, 7.212], [5.88, 7.378, 8.923], [5.487, 6.742, 6.612], [5.324, 7.557, 1.476]], "O": [[9.424, 1.257, 4.134], [4.403, 5.264, 0.63], [7.539, 7.976, 5.565], [10.3, 7.893, 10.138], [4.803, 0.506, 1.919], [6.995, 9.25, 7.676], [3.606, 5.871, 8.445], [7.848, 1.267, 6.303], [0.565, 2.478, 9.132], [2.39, 4.201, 9.612], [1.577, 9.981, 8.321], [8.124, 7.505, 3.152], [9.396, 4.681, 8.449], [3.465, 9.126, 3.631], [5.215, 3.67, 8.917], [3.312, 2.753, 2.102], [0.791, 7.432, 7.021], [5.623, 6.815, 4.009], [2.241, 6.235, 5.236], [5.656, 2.587, 6.508], [0.127, 5.211, 0.31], [10.049, 8.687, 4.576], [9.061, 3.452, 5.54], [0.119, 1.709, 1.498], [6.982, 4.982, 5.012], [0.51, 1.701, 6.312], [3.577, 8.319, 7.618], [1.731, 10.041, 0.779], [7.213, 4.324, 7.619], [3.468, 5.747, 2.989], [7.677, 8.457, 0.419], [9.493, 9.637, 6.786], [6.04, 4.949, 2.294], [3.604, 1.682, 10.029], [1.114, 4.596, 7.022]], "Si": [[2.851, 0.073, 4.418], [8.265, 2.036, 5.021], [6.813, 7.706, 7.319], [6.474, 7.398, 0.176], [8.592, 9.73, 0.812], [0.951, 6.036, 6.198], [4.148, 2.75, 5.91], [8.015, 5.47, 8.63], [3.096, 5.675, 9.978], [7.156, 1.879, 0.167], [4.838, 6.083, 2.174], [9.849, 1.823, 10.167], [2.919, 5.05, 4.347], [6.876, 8.049, 4.074], [4.517, 7.097, 7.965], [4.327, 1.874, 1.126], [6.344, 2.904, 7.936], [0.727, 6.763, 0.774], [2.515, 2.364, 3.466], [9.662, 8.113, 3.074], [5.501, 5.72, 5.314], [0.85, 0.254, 1.993]]}}, "structure_relaxed_by_dft": {"cubic_cell_side_angstrom": 10.29, "positions_angstrom": {"Al": [[6.424, 0.804, 2.856], [9.291, 7.907, 6.171], [8.837, 4.647, 0.893], [0.607, 3.332, 5.779], [8.09, 0.251, 7.723], [8.814, 2.205, 2.407], [0.697, 4.252, 8.996], [1.898, 1.044, 7.189], [0.074, 0.098, 5.362], [8.372, 5.052, 6.171], [3.523, 2.965, 8.866], [0.74, 9.413, 9.739], [7.154, 4.157, 3.399], [2.022, 8.728, 7.111], [10.106, 5.329, 3.508], [4.787, 9.061, 2.509], [5.869, 4.35, 0.31]], "N": [[5.845, 2.648, 0.962], [8.196, 6.677, 7.445], [9.806, 5.928, 5.278], [3.642, 1.696, 4.604], [6.233, 9.471, 3.586], [9.751, 9.483, 2.085], [1.654, 3.802, 4.144], [8.561, 2.883, 0.369], [7.046, 1.606, 8.778], [4.275, 4.44, 5.18], [7.369, 5.584, 10.261], [2.33, 6.847, 0.423], [1.674, 0.845, 3.343], [0.247, 6.774, 2.454], [1.967, 9.976, 5.799], [8.89, 4.213, 2.7], [9.407, 0.193, 9.734], [7.18, 2.328, 3.696], [7.622, 0.727, 1.409], [3.08, 2.441, 7.2], [5.865, 7.379, 8.912], [5.473, 6.732, 6.599], [5.325, 7.553, 1.479]], "O": [[9.404, 1.236, 4.134], [4.412, 5.268, 0.624], [7.522, 7.959, 5.554], [0.003, 7.865, 10.119], [4.803, 0.504, 1.907], [6.966, 9.251, 7.653], [3.603, 5.852, 8.427], [7.857, 1.307, 6.332], [0.57, 2.478, 9.114], [2.399, 4.187, 9.608], [1.57, 9.971, 8.314], [8.113, 7.491, 3.146], [9.413, 4.704, 8.438], [3.447, 9.11, 3.617], [5.224, 3.667, 8.904], [3.301, 2.752, 2.091], [0.781, 7.43, 7.018], [5.609, 6.803, 3.992], [2.232, 6.239, 5.22], [5.648, 2.588, 6.49], [0.149, 5.188, 0.326], [10.032, 8.676, 4.575], [9.067, 3.456, 5.523], [0.112, 1.706, 1.493], [6.971, 4.978, 5.012], [0.511, 1.695, 6.301], [3.566, 8.307, 7.614], [1.725, 10.018, 0.778], [7.236, 4.298, 7.607], [3.462, 5.737, 2.976], [7.668, 8.453, 0.408], [9.464, 9.625, 6.781], [6.039, 4.938, 2.293], [3.603, 1.675, 10.008], [1.127, 4.597, 7.01]], "Si": [[2.843, 0.071, 4.415], [8.255, 2.04, 5.021], [6.797, 7.702, 7.3], [6.461, 7.397, 0.174], [8.579, 9.723, 0.814], [0.948, 6.037, 6.19], [4.138, 2.749, 5.9], [8.019, 5.469, 8.621], [3.098, 5.666, 9.965], [7.14, 1.874, 0.172], [4.838, 6.08, 2.177], [9.837, 1.824, 10.146], [2.908, 5.05, 4.334], [6.861, 8.042, 4.064], [4.509, 7.087, 7.953], [4.323, 1.873, 1.12], [6.35, 2.886, 7.916], [0.74, 6.748, 0.781], [2.507, 2.362, 3.456], [9.654, 8.096, 3.069], [5.486, 5.71, 5.302], [0.846, 0.25, 1.992]]}}, "run_times": ["melt and quench on the learned potential PET-MAD-S 1.6 (with VASP's single points, to correct its pressure), 6 runs (97 to 102 atoms): 4,135 to 6,468 s each on 4 vCPUs (AMD EPYC).", "r²SCAN+rVV10 relaxation in VASP, 6 runs (97 to 102 atoms): 165 to 300 s each on 16 vCPUs (AMD EPYC, Intel Xeon).", "r²SCAN response to a field in VASP, 4 runs (97 to 102 atoms): 830 to 1,346 s each on 16 vCPUs (AMD EPYC).", "r²SCAN response to a field in VASP (again, by damped steps, as the Born charges had missed their sum rule) (97 atoms): 821 s on 16 vCPUs (Intel Xeon).", "r²SCAN+rVV10 force constants in VASP, 4 runs (97 to 102 atoms): 336 to 690 s each on 16 vCPUs (AMD EPYC, Intel Xeon).", "r²SCAN+rVV10 elastic constants in VASP, 6 runs (97 to 102 atoms): 438 to 1,083 s each on 16 vCPUs (AMD EPYC, Intel Xeon).", "HSE06 levels in VASP, 4 runs (97 to 102 atoms): 86 to 300 s each on 16 vCPUs (AMD EPYC, Intel Xeon).", "r²SCAN optical spectrum in VASP, 4 runs (97 to 102 atoms): 388 to 552 s each on 16 vCPUs (AMD EPYC, Intel Xeon)."]}